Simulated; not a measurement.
{"formula": "Pd5HgAs", "space_group": "P4/mmm", "property": "Bader charges", "method": {"name": "r²SCAN, with Bader's analysis of the density", "program": "our DFT code", "known_error": "In our tests on over 100 crystals, our DFT code's and VASP's mean charges of an element differed by 0.01 e in the median, and by about 0.3 e at most, in perchlorates, where our DFT code's match a calculation with all the electrons."}, "notes": ["A Bader charge is not an oxidation state: in a salt it's usually smaller, and in an alloy it also counts how the atoms share the space.", "Our own script averages the atoms' charges, and gives any maximum of the density on a bond between two like atoms of a non-metal or metalloid to those atoms.", "Electrons between the atoms, as in an electride, count as an atom's unless the density has a maximum there.", "The values leave out spin–orbit coupling."], "values": {"mean_charges_e": {"Pd": -0.07, "Hg": 0.12, "As": 0.23}, "mean_basin_volumes_Å3": {"Pd": 16.5, "Hg": 17.8, "As": 13.9}}, "structure": {"cell": {"a": 4.017, "c": 7.073}, "sites": [["Pd", "1a", 0, 0, 0], ["Pd", "4i", 0, 0.5, 0.292], ["Hg", "1c", 0.5, 0.5, 0], ["As", "1b", 0, 0, 0.5]], "relaxed_in": "r²SCAN", "starting_structure": "a calculated one from the Materials Project"}, "ground_state": {"method": "r²SCAN", "program": "our DFT code", "energy_above_hull_meV_per_atom": 0, "magnetic_order": "none"}, "run_times": {"this_property": ["Our DFT code, r²SCAN single point with Bader charges (7 atoms, 720 k-points): 16 s on 4 vCPUs (AMD EPYC)."]}}